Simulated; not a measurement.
{"reaction": "[Ni(C₂H₄NO₂)(H₂O)₄]⁺ + C₂H₄NO₂⁻ ⇌ [Ni(C₂H₄NO₂)₂(H₂O)₂] + 2 H₂O", "what": "Binding of C₂H₄NO₂⁻, to give Ni(II) with 2 × glycinate, at a net charge of 0", "ligand": {"name": "glycinate", "as_a_neutral_molecule": "C₂H₅NO₂", "SMILES_without_its_movable_protons,_and_with_its_donors_numbered": "[NH2:1]CC([O-:2])=[O:3]"}, "about": "An equilibrium in water at 25 °C and infinite dilution, of the sort that decides what wet etches, cleans and polishes dissolve and keep in solution. A complex here has one central atom, and is given in its lowest form found, with whatever number of bound waters that has. Ions and ligands are crossed to fill series, so many of these species would really precipitate, polymerise or react further, or form too slowly to be seen, and none of that is considered.", "series": ["Binding of C₂H₄NO₂⁻, to give M(II) with 2 × glycinate, at a net charge of 0", "Binding of L, with a charge of −1, to give Ni(II) with 2 × L, at a net charge of 0", "Binding of C₂H₄NO₂⁻, to give Ni(II) with n × glycinate, at a net charge of +2 − n"], "method": {"solvent": "There are two models of the water, both inside a continuum. The fuller one gives each solute 12 explicit outer waters, beyond any that are bound to its centre. The other has no outer waters. The continuum has no hydrogen bonds, and hydrates small or highly charged ions too weakly, so without outer waters a reaction that neutralises charge is often too favourable by many powers of ten.", "structures": "The learned potential OrbMol-v2, with a cheap continuum and corrections from DFT, searched the number of bound waters, the donors, the protons' places, the shape and the conformation. The lowest forms were then relaxed in B3LYP-D4 by PySCF, in C-PCM water with SMD's radii, with def2-SVP on H to F, def2-TZVP on heavier atoms (less the main groups' f functions), and diffuse functions on N, chalcogens and halogens. They were ranked by their free energy in ωB97M-V, the main method, less 8 kJ/mol for each bound water, which is our estimate of its gain from outer waters. The lowest was given outer waters, as were any close second and any likely form with one or two more bound waters, which may last only among outer ones. The lowest of those was then taken, by that method and the potential's vibrations, or by DFT's own where those were in doubt. It's used in every method. The model with no outer waters uses the form from which that cluster was begun, which needn't be its own lowest. Except under its clusters, a species is described below as it is with no outer waters.", "outer_waters": "The learned potential searched about 250 arrangements of the outer waters on that form, and B3LYP-D4 relaxed the whole of the likeliest cluster in which the solute keeps its protons and ligands. Its vibrations are from one-sided differences of DFT's forces, less the potential's estimate of their anharmonic error. A solute X has the chemical potential of X(H₂O)₁₂, less that of (H₂O)₁₂ at a twelfth of the liquid's concentration. One minimum so stands for the liquid's many arrangements. Bound waters may come off as it relaxes, which leaves more than 12 outer ones, and those further ones are subtracted at water's own chemical potential. The solute's conformation isn't searched again among the waters, so it may keep an inner hydrogen bond that they would really open. A free ligand, or an ion with only water's ligands, usually has the mean of two or three independent searches. Any CCSD(T) value with outer waters is ωB97M-V's, plus what CCSD(T) changes in the reaction without them, in which each proton is for this counted as H₃O⁺ less H₂O. There is none if a species has another form among the waters.", "free_energies": "All methods share the terms for nuclear motion: a rigid rotor with B3LYP-D4's unscaled harmonic vibrations, from differences of its forces, with Grimme's free-rotor entropy for modes under about 100 cm⁻¹. Small imaginary wavenumbers, which waters' nearly free turns often give, count as real. The terms include the spin's multiplicity and the symmetry number, which for a complex and its clusters is that of its donors on the nearest ideal polyhedron, halved if it's chiral and its ligand isn't. A linear complex has the whole molecule's, if that is larger. Other forms, conformers and orbital degeneracy aren't counted. Solutes are at 1 mol/L, and water is the pure liquid.", "energies": "Final energies are single points by PySCF, in the def2-TZVPD basis with density fitting, in SMD's continuum of water at 25 °C, with SMD18's radii for Br and I and at least 2 Å for each metal. Elements past Kr have def2's scalar-relativistic core potentials, and there is no other relativity, no spin–orbit coupling and no counterpoise correction. The second continuum is C-PCM, with 1.2 times the van der Waals radii (1.32 Å for H, and at least 2.4 Å for metals) and no surface tensions. The values in a vacuum are on the same structures. There most ions with two or more negative charges don't bind their last electrons, which only the basis holds in. Open shells are unrestricted. Several fillings of the centre's open shell were tried where its levels lie close. ", "water": "With outer waters, a water molecule's chemical potential is the step from (H₂O)₁₂ to (H₂O)₁₃, by the means of about 16 searches of each. Without them, it's that of one molecule in the continuum, at 55.34 mol/L.", "properties": "Charges, spins and Wiberg's bond orders are of ωB97M-V's orbitals in SMD, in intrinsic atomic orbitals that are built on the free atoms' Hartree–Fock orbitals. The frontier levels are that calculation's too, where the lowest empty one is often a diffuse state, and the dipole is about the centre of mass.", "tests": "Of 464 species that were searched again with twice the starts, 13 came out over 14 kJ/mol lower with outer waters, which is 2.5 powers of ten in a constant, and 13 as much higher. The largest fall was 25 kJ/mol. Of 925 searches of outer waters on ions that had several, 1 ended over 25 kJ/mol above their middle one, or the lower of two. Such a stray is left out, but wouldn't be noticed in a complex with a ligand, which nearly always has only one. In 189 reactions with no outer waters, ωB97M-V/def2-QZVPPD was 2.9 kJ/mol from the main method on average (4.2% of their free energies' mean size). In 189 reactions with no outer waters, ωB97M-V by Psi4 was 0.9 kJ/mol from the main method on average (1.3% of their free energies' mean size).", "runs": "The runs below include those on rival forms, whose warnings needn't apply to the forms that are used."}, "results": [{"model": "with 12 outer waters", "equation": "[Ni(C₂H₄NO₂)(H₂O)₄]⁺ + C₂H₄NO₂⁻ ⇌ [Ni(C₂H₄NO₂)₂(H₂O)₂] + 2 H₂O", "known_error": "Against 553 binding constants that were measured, or follow from measured constants, ωB97M-V's values with 12 outer waters were 2.5 powers of ten off on average (50% of their mean size), with a mean error of +1.8. The other methods' average misses were: PBE0-D3(BJ) 3.3, r²SCAN-D4 2.9, CCSD(T) 2.5 (on 131). Between like-charged cases that differ only in the ion or the ligand, the 2741 changes were off by 67% of their measured mean size, and 92% of the 1754 of a power of ten or more had the right sign. Within one oxidation state, the 2708 changes were off by 67% of their measured mean size, and 92% of the 1736 of a power of ten or more had the right sign. The check of ωB97M-V, whose marks were 2 powers of ten, 50% and 85%, was missed. For the 172 with a ligand that we class, like this one, as binding by two donors, the mean error was +2.3, with a standard deviation of 1.8. For the 47 with this case's charges, the mean error was +0.0, with a standard deviation of 2.1. For the 43 with this ion, the mean error was +3.4, with a standard deviation of 2.5. For the 20 with this ligand, the mean error was +0.5, with a standard deviation of 1.9.", "scatter": "Independent searches of one solute's outer waters scatter by about 6 kJ/mol, which here is a standard deviation of about 1.5 in the value.", "log₁₀ K of binding": {"ωB97M-V": 3.8, "PBE0-D3(BJ)": 4.7, "r²SCAN-D4": 3.6}, "agreement": "The 3 methods agree in sign, and span 1.1, or 29% of ωB97M-V's value. They share the structures and the model of the water, whose errors aren't in that spread."}, {"model": "with no outer waters", "equation": "[Ni(C₂H₄NO₂)(H₂O)₄]⁺ + C₂H₄NO₂⁻ ⇌ [Ni(C₂H₄NO₂)₂(H₂O)₂] + 2 H₂O", "known_error": "Against 553 binding constants that were measured, or follow from measured constants, ωB97M-V's values with no outer waters were 9.3 powers of ten off on average (185% of their mean size), with a mean error of +9.3. The other methods' average misses were: PBE0-D3(BJ) 10.0, r²SCAN-D4 10.1, LC-ωPBE-D3(BJ) 10.4, CCSD(T) 9.1 (on 188). Between like-charged cases that differ only in the ion or the ligand, the 2741 changes were off by 121% of their measured mean size, and 93% of the 1754 of a power of ten or more had the right sign. Within one oxidation state, the 2708 changes were off by 120% of their measured mean size, and 93% of the 1736 of a power of ten or more had the right sign. The check of ωB97M-V, whose marks were 2 powers of ten, 50% and 85%, was missed. For the 172 with a ligand that we class, like this one, as binding by two donors, the mean error was +9.8, with a standard deviation of 4.6. For the 47 with this case's charges, the mean error was +7.4, with a standard deviation of 4.2. For the 43 with this ion, the mean error was +9.3, with a standard deviation of 5.4. For the 20 with this ligand, the mean error was +7.0, with a standard deviation of 3.0.", "log₁₀ K of binding": {"ωB97M-V": 10.7, "PBE0-D3(BJ)": 11.0, "r²SCAN-D4": 11.1, "LC-ωPBE-D3(BJ)": 12.0}, "agreement": "The 4 methods agree in sign, and span 1.3, or 12% of ωB97M-V's value. They share the structures and the model of the water, whose errors aren't in that spread.", "in_another_continuum": {"ωB97M-V in C-PCM": 14.0}}], "free_energy's_parts_kJ_per_mol": {"ωB97M-V energy in a vacuum": -481.6, "ωB97M-V SMD solvation": 419.6, "B3LYP-D4 nuclear motion, with spin and symmetry": 0.8, "total with no outer waters": -61.2, "ωB97M-V change to the model with outer waters": 39.5, "total with 12 outer waters": -21.8}, "species": [{"species": "[Ni(C₂H₄NO₂)(H₂O)₄]⁺", "spin": "triplet", "spins_tried": ["triplet"], "ωB97M-V_⟨S²⟩": 2.003, "coordination_number": 6, "shape": "octahedral", "opposite_each_other": ["H₂O and H₂O", "H₂O and amine N of C₂H₄NO₂", "H₂O and carboxyl O of C₂H₄NO₂"], "bonds_to_the_centre": [{"donor": "carboxyl O of C₂H₄NO₂", "B3LYP-D4_lengths_Å": [2.033], "ωB97M-V_bond_orders": [0.2]}, {"donor": "amine N of C₂H₄NO₂", "B3LYP-D4_lengths_Å": [2.069], "ωB97M-V_bond_orders": [0.23]}, {"donor": "H₂O", "B3LYP-D4_lengths_Å": [2.11, 2.116, 2.123, 2.123], "ωB97M-V_bond_orders": [0.15, 0.15, 0.15, 0.15]}], "ωB97M-V_charges_e": {"Ni": 1.37, "C₂H₄NO₂": -0.72, "H₂O, on average": 0.09}, "ωB97M-V_spin_on_the_centre": 1.76, "most_positive_proton": {"on": "O", "ωB97M-V_charge_e": 0.434, "B3LYP-D4_bond_length_Å": 0.971}, "ωB97M-V_levels_eV": {"highest filled": -9.726, "lowest empty": 0.497}, "ωB97M-V_dipole_D": 16.74, "ωB97M-V_SMD_solvation_energy_kJ_per_mol": -411.3, "B3LYP-D4_zero_point_energy_kJ_per_mol": 442.3, "symmetry_number": 1, "searched": {"relaxations by the learned potential": 528, "constitutions ranked by DFT": 82, "forms that DFT began to relax": 11}, "its_clusters_with_outer_waters": [{"hydrogen_bonds_given_to_the_outer_waters": 8, "hydrogen_bonds_taken_from_them": 6, "ωB97M-V_charge_on_them_e": 0.25, "B3LYP-D4_bonds_to_the_centre_Å": {"carboxyl O of C₂H₄NO₂": [2.046], "amine N of C₂H₄NO₂": [2.086], "H₂O": [2.115, 2.117, 2.125, 2.142]}, "ωB97M-V_chemical_potential_less_that_with_no_outer_waters_kJ_per_mol": -21.3}]}, {"species": "C₂H₄NO₂⁻", "spin": "singlet", "most_positive_proton": {"on": "N", "ωB97M-V_charge_e": 0.298, "B3LYP-D4_bond_length_Å": 1.021}, "ωB97M-V_most_negative_donor's_charge_e": -0.8, "ωB97M-V_levels_eV": {"highest filled": -9.152, "lowest empty": 1.204}, "ωB97M-V_dipole_D": 8.14, "ωB97M-V_SMD_solvation_energy_kJ_per_mol": -314.9, "B3LYP-D4_zero_point_energy_kJ_per_mol": 174.2, "symmetry_number": 1, "searched": {"relaxations by the learned potential": 132, "constitutions ranked by DFT": 1, "forms that DFT began to relax": 1}, "its_clusters_with_outer_waters": [{"hydrogen_bonds_given_to_the_outer_waters": 0, "hydrogen_bonds_taken_from_them": 6, "ωB97M-V_charge_on_them_e": -0.44, "ωB97M-V_chemical_potential_less_that_with_no_outer_waters_kJ_per_mol": -21.5}, {"hydrogen_bonds_given_to_the_outer_waters": 0, "hydrogen_bonds_taken_from_them": 6, "ωB97M-V_charge_on_them_e": -0.46, "ωB97M-V_chemical_potential_less_that_with_no_outer_waters_kJ_per_mol": -17.7}, {"hydrogen_bonds_given_to_the_outer_waters": 0, "hydrogen_bonds_taken_from_them": 5, "ωB97M-V_charge_on_them_e": -0.42, "ωB97M-V_chemical_potential_less_that_with_no_outer_waters_kJ_per_mol": -10.9}]}, {"species": "[Ni(C₂H₄NO₂)₂(H₂O)₂]", "spin": "triplet", "spins_tried": ["triplet", "singlet"], "ωB97M-V_⟨S²⟩": 2.004, "coordination_number": 6, "shape": "octahedral", "opposite_each_other": ["H₂O and carboxyl O of C₂H₄NO₂", "H₂O and carboxyl O of C₂H₄NO₂", "amine N of C₂H₄NO₂ and amine N of C₂H₄NO₂"], "bonds_to_the_centre": [{"donor": "carboxyl O of C₂H₄NO₂", "B3LYP-D4_lengths_Å": [2.067, 2.068], "ωB97M-V_bond_orders": [0.18, 0.18]}, {"donor": "amine N of C₂H₄NO₂", "B3LYP-D4_lengths_Å": [2.085, 2.085], "ωB97M-V_bond_orders": [0.21, 0.21]}, {"donor": "H₂O", "B3LYP-D4_lengths_Å": [2.157, 2.158], "ωB97M-V_bond_orders": [0.13, 0.13]}], "ωB97M-V_charges_e": {"Ni": 1.34, "C₂H₄NO₂, on average": -0.75, "H₂O, on average": 0.08}, "ωB97M-V_spin_on_the_centre": 1.74, "most_positive_proton": {"on": "O", "ωB97M-V_charge_e": 0.429, "B3LYP-D4_bond_length_Å": 0.971}, "ωB97M-V_levels_eV": {"highest filled": -9.171, "lowest empty": 0.672}, "ωB97M-V_dipole_D": 20.77, "ωB97M-V_SMD_solvation_energy_kJ_per_mol": -245.1, "B3LYP-D4_zero_point_energy_kJ_per_mol": 497.7, "symmetry_number": 1.0, "searched": {"relaxations by the learned potential": 1056, "constitutions ranked by DFT": 94, "forms that DFT began to relax": 21}, "other_forms": [{"form": "[Ni(C₂H₄NO₂)₂(H₂O)₃]", "spin": "triplet", "shape": "octahedral", "donors": {"amine N of C₂H₄NO₂": 2, "carboxyl O of C₂H₄NO₂": 1, "H₂O": 3}, "free_energy_above_it_with_no_outer_waters_kJ_per_mol": {"ωB97M-V": 28.3, "PBE0-D3(BJ)": 24.3, "r²SCAN-D4": 24.3, "LC-ωPBE-D3(BJ)": 28.7}}, {"form": "[Ni(C₂H₄NO₂)₂]", "spin": "singlet", "shape": "square planar", "donors": {"amine N of C₂H₄NO₂": 2, "carboxyl O of C₂H₄NO₂": 2}, "free_energy_above_it_with_no_outer_waters_kJ_per_mol": {"ωB97M-V": 46.3, "PBE0-D3(BJ)": 37.9, "r²SCAN-D4": 29.2, "LC-ωPBE-D3(BJ)": 14.3}}], "B3LYP-D4_harmonic_wavenumbers_cm⁻¹": "35 60 77 83 84 104 120 132 134 144 149 158 178 220 244 255 283 296 322 421 425 441 443 497 504 541 552 573 579 592 599 724 725 908 909 935 937 1053 1054 1078 1078 1159 1160 1312 1313 1355 1355 1402 1404 1438 1441 1580 1582 1591 1593 1607 1616 3065 3065 3121 3121 3493 3493 3563 3564 3752 3754 3828 3830", "B3LYP-D4_atoms_Å": "Ni 0.000 0.000 0.000; N -1.434 1.242 -0.866; C -1.067 1.444 -2.277; C 0.441 1.289 -2.509; O 1.110 0.689 -1.602; O 0.926 1.721 -3.574; H -1.437 2.135 -0.368; H -2.381 0.868 -0.792; H -1.556 0.669 -2.888; H -1.394 2.421 -2.664; N 1.479 -1.339 0.606; C 1.499 -2.455 -0.353; C 0.136 -2.661 -1.024; O -0.694 -1.692 -0.966; O -0.078 -3.739 -1.616; H 2.402 -0.908 0.673; H 1.251 -1.679 1.543; H 1.824 -3.401 0.104; H 2.210 -2.218 -1.160; O -1.204 -0.500 1.719; O 0.731 1.640 1.198; H -1.809 -1.228 1.506; H -1.779 0.226 2.009; H 1.154 1.355 2.024; H 1.422 2.123 0.716", "its_clusters_with_outer_waters": [{"hydrogen_bonds_given_to_the_outer_waters": 6, "hydrogen_bonds_taken_from_them": 6, "ωB97M-V_charge_on_them_e": -0.07, "B3LYP-D4_bonds_to_the_centre_Å": {"carboxyl O of C₂H₄NO₂": [2.078, 2.097], "amine N of C₂H₄NO₂": [2.09, 2.091], "H₂O": [2.137, 2.168]}, "ωB97M-V_chemical_potential_less_that_with_no_outer_waters_kJ_per_mol": -16.7}], "the_first_cluster's_B3LYP-D4_atoms_Å": "Ni 0.000 0.000 0.000; N -1.805 1.022 -0.262; C -1.839 1.568 -1.626; C -0.436 1.855 -2.158; O 0.535 1.237 -1.606; O -0.311 2.648 -3.116; H -1.881 1.777 0.422; H -2.604 0.409 -0.103; H -2.282 0.821 -2.302; H -2.447 2.481 -1.702; N 1.760 -1.126 -0.065; C 1.704 -2.014 -1.234; C 0.265 -2.355 -1.619; O -0.638 -1.534 -1.248; O 0.042 -3.389 -2.287; H 2.626 -0.575 -0.079; H 1.789 -1.681 0.791; H 2.272 -2.945 -1.091; H 2.141 -1.493 -2.101; O -0.620 -1.081 1.735; O 0.811 1.462 1.381; H -0.987 -1.978 1.526; H -1.354 -0.600 2.192; H 1.252 0.950 2.101; H 1.514 1.973 0.911; O 1.598 -0.413 3.218; H 0.796 -0.842 2.838; H 1.382 -0.242 4.147; O 2.581 2.522 -0.384; H 2.775 3.430 -0.722; H 1.927 2.140 -1.016; O -1.845 -3.448 1.278; H -1.965 -3.877 0.396; H -1.781 -4.170 1.944; O -3.946 -1.605 1.218; H -3.593 -0.833 1.704; H -3.258 -2.298 1.343; O 2.072 3.710 -3.833; H 1.868 4.265 -4.601; H 1.210 3.282 -3.584; O -1.662 -5.450 3.181; H -0.848 -5.384 3.705; H -2.375 -5.394 3.836; O 3.064 4.928 -1.612; H 2.473 5.646 -1.340; H 2.683 4.586 -2.462; O -3.378 -1.767 -1.539; H -3.657 -1.622 -0.608; H -2.400 -1.646 -1.510; O -2.344 -4.402 -1.283; H -1.504 -4.134 -1.725; H -2.921 -3.623 -1.440; O 4.383 0.488 -0.159; H 4.734 0.507 0.744; H 3.812 1.293 -0.225; O -1.382 2.730 2.397; H -1.201 3.330 3.135; H -0.503 2.385 2.104; O -2.650 0.363 2.846; H -2.260 1.271 2.766; H -2.824 0.229 3.789"}], "run_times": ["a search by a learned potential (OrbMol-v2, with a cheap continuum), with single points by B3LYP-D4 in C-PCM water in PySCF, 3 runs (3 to 25 atoms): 18 to 636 s each on 8 vCPUs (AMD EPYC, Intel Xeon).", "relaxation of the likeliest forms by B3LYP-D4 in C-PCM water, in PySCF, 3 runs (25 to 31 atoms): 659 to 995 s each on 16 vCPUs (AMD EPYC, Intel Xeon).", "a search by a learned potential (OrbMol-v2, with a cheap continuum), with single points and forces by B3LYP-D4 in C-PCM water in PySCF, 2 runs (25 atoms): 1,118 to 1,146 s each on 8 vCPUs (AMD EPYC).", "relaxation of the likeliest forms by B3LYP-D4 in C-PCM water, in PySCF, 3 runs (19 to 22 atoms): 403 to 539 s each on 8 vCPUs (AMD EPYC).", "relaxation of the likeliest forms by B3LYP-D4 in C-PCM water, in PySCF, 2 runs (3 to 9 atoms): 17 to 30 s each on 4 vCPUs (AMD EPYC).", "vibrations by B3LYP-D4 in C-PCM water, in PySCF, 2 runs (3 to 9 atoms): 5 to 64 s each on 4 vCPUs (AMD EPYC, Intel Xeon).", "def2-TZVPD single points in PySCF, in four functionals in SMD water, and in ωB97M-V also in C-PCM and a vacuum, 11 runs (3 to 25 atoms): 11 to 2,090 s each on 4 vCPUs (AMD EPYC).", "vibrations by B3LYP-D4 in C-PCM water, in PySCF, 3 runs (19 to 25 atoms): 394 to 1,519 s each on 16 vCPUs (AMD EPYC, Intel Xeon).", "a search of outer waters by a learned potential (OrbMol-v2, with a cheap continuum), 5 runs (45 to 61 atoms): 711 to 949 s each on 32 vCPUs (AMD EPYC, Intel Xeon).", "relaxation with outer waters by B3LYP-D4 in C-PCM water, in PySCF, 2 runs (58 to 61 atoms): 1,167 to 1,555 s each on 32 vCPUs (AMD EPYC).", "vibrations with outer waters by B3LYP-D4 in C-PCM water, in PySCF, 12 runs (45 to 61 atoms): 1,414 to 2,513 s each on 32 vCPUs (AMD EPYC, Intel Xeon).", "def2-TZVPD single points in PySCF, in three functionals in SMD water, 2 runs (58 to 61 atoms): 1,233 to 1,648 s each on 32 vCPUs (AMD EPYC, Intel Xeon).", "relaxation with outer waters by B3LYP-D4 in C-PCM water, in PySCF, 3 runs (45 atoms): 525 to 1,038 s each on 16 vCPUs (AMD EPYC).", "def2-TZVPD single points in PySCF, in three functionals in SMD water, 3 runs (45 atoms): 602 to 894 s each on 16 vCPUs (AMD EPYC).", "a search by a learned potential (OrbMol-v2, with a cheap continuum), with single points by B3LYP-D4 in C-PCM water in PySCF, 2 runs (28 to 31 atoms): 618 to 848 s each on 16 vCPUs (AMD EPYC).", "a search by a learned potential (OrbMol-v2, with a cheap continuum), with single points and forces by B3LYP-D4 in C-PCM water in PySCF, 2 runs (31 atoms): 1,196 to 1,272 s each on 16 vCPUs (Intel Xeon).", "def2-TZVPD single points in PySCF, in four functionals in SMD water, and in ωB97M-V also in C-PCM and a vacuum, 3 runs (28 to 31 atoms): 1,120 to 1,275 s each on 8 vCPUs (AMD EPYC, Intel Xeon).", "vibrations by B3LYP-D4 in C-PCM water, in PySCF (28 atoms): 1,006 s on 32 vCPUs (AMD EPYC)."]}